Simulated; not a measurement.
{"formula": "GaTe", "space_group": "P6_3/mmc", "property": "core-level binding energy in X-ray photoemission", "of": {"line": "Te 3d5/2"}, "method": {"name": "HSE06 without the valence electrons' spin–orbit coupling, with a core electron taken out of one atom in a supercell of 72 atoms, and the valence electrons relaxed (ΔSCF)", "program": "dft", "known_error": "In our tests without moments, this calculation in HSE06 put 15 measured lines of elements past Ti too low by 0.4 to 2.8 eV, so only differences between one element's crystals should be set against measurements."}, "notes": ["The hole leaves the supercell charged. The DFT code adds 0.17 eV for its periodic images, with the electrons' permittivity of 6.9 to 9.2 that it gives in r²SCAN.", "Counted from the valence band's top, an energy tells as much of that top as of the atom's charge, and a spectrum that is counted from the Fermi level would lie higher.", "If the valence band's top is mainly of the p states of Te, spin–orbit coupling would raise it, and the energy with it, by tenths of an eV.", "The energies are the calculation's own, with no measured line to set their scale. In the supercell, the DFT code's search for a lower state of the electrons was off. Satellites, vibrations and surfaces are left out.", "The remaining notes are on the crystal's structure and ground state.", "Without spin–orbit coupling, a narrow gap in r²SCAN+rVV10 of a compound of Sb, Te, Hg or Tl can be too wide as well as too narrow."], "structure": {"cell": {"a": 4.068, "c": 16.986}, "sites": [["Ga", "4f", "1/3", "2/3", 0.1786], ["Te", "4f", "1/3", "2/3", 0.6044]], "relaxed_in": "r²SCAN+rVV10", "starting_structure": "a calculated one from the Materials Project"}, "values": {"binding_energy_from_the_valence_band_top_eV": 569.93, "counted_from": "the valence band's top"}, "ground_state": {"method": "r²SCAN+rVV10", "program": "dft", "energy_above_hull_meV_per_atom": 0, "magnetic_order": "none"}, "notes_on_the_results": {"notes": ["The same calculation in plain r²SCAN gives 572.81 eV. Part of that difference is the core's own, and alike in all of the element's crystals."]}, "run_times": {"this_property": ["HSE06 single point (8 atoms, 72 k-points): 15 s on 16 vCPUs (AMD EPYC).", "r²SCAN DFPT permittivity and Born charges with their ground state (8 atoms, 243 k-points, 243-point k-mesh for the density and further k-points of its own for the field's response): 39 s on 16 vCPUs (AMD EPYC).", "pydefect, image-charge correction: 2 s on 4 vCPUs (AMD EPYC).", "HSE06 ΔSCF core-level binding energy from a ground state and a spin-polarised core-hole run (72 atoms, 2×2×2 k-mesh): 2.4 h on 32 vCPUs (Intel Xeon).", "r²SCAN+rVV10 single point (8 atoms, 72 k-points): 5 s on 4 vCPUs (AMD EPYC).", "r²SCAN single point (8 atoms, 72 k-points): 6 s on 4 vCPUs (AMD EPYC).", "r²SCAN ΔSCF core-level binding energy from a ground state and a spin-polarised core-hole run (72 atoms, 2×2×2 k-mesh): 2.8 min on 16 vCPUs (AMD EPYC).", "Together these used 77 vCPU-hours."]}}